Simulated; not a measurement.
{"material": "amorphous Si₅₇Ca₄₃ oxynitride with 28% N", "family": "silicate glasses and oxynitrides", "design": {"base": "Si", "second": "Ca", "second_percent": 43, "third": null, "third_percent": 0, "fourth": null, "fourth_percent": 0, "nitrogen": 28}, "nominal_atomic_percent": {"Ca": 18.09, "N": 16.22, "O": 41.71, "Si": 23.98}, "method": "One cell of this glass, which learned potentials quenched from the melt and DFT then relaxed. One cell's values scatter about the glass's. Springs kept the hot anions from pairing. So fast a quench leaves more disorder than a real glass has, and the composition may really crystallise or unmix. VASP then calculated the cells in r²SCAN+rVV10 at one k-point, without spin. A cell counts as relaxed if no force is over 0.15 eV/Å. A learned potential proposes how the ions follow a strain or a field, and directions in which it slides are pinned. That can leave one cell's modulus a fifth too high. The moduli are Voigt's averages, an upper bound. Neighbours are counted within 1.32 times the cation's usual distance to its three nearest anions, and their means are over the cations. The mean bond length averages each kind of bond's median. The formation energy is from the elements' crystals and molecules, whose runs had their own cutoff and k-meshes, with no correction. The electrons' responses are plain r²SCAN's. The spectrum is of independent electrons on a finer mesh, with the empty bands raised by HSE06's shift. Tauc's line is fitted where α is 30,000 to 200,000 per cm, and no gap is given where it ends well below the cells' lowest transitions. The index is at 633 nm, from ε∞ in a finite field, with that spectrum's dispersion.", "check_against_measurements": {"summary": "Against measurements on dense films and bulk glasses of oxides and oxynitrides, this method's mean error, and its root-mean-square error in a change, were: density 1% low and 5% (45 cases); Young's modulus 18% low and 21% (29 cases); index 1% high and 3% (34 cases); dielectric constant κ 3% low and 37% (76 cases); Tauc gap 13% low and 23% (31 cases, and 1 with no value). Over amorphous materials of all sorts, they were 1% high and 2% for 50 bond lengths, and 1% high and 13% for 53 coordination numbers. No formation energy or thermal conductivity was compared.", "properties": {"density": {"bar": "met", "least_change_taken_as_resolved": "12%"}, "Young's modulus": {"bar": "missed, with an error in a change of 21% (23% among films), against a bar of 11% and 64% for predicting no change", "least_change_taken_as_resolved": "26%"}, "refractive index": {"bar": "missed, with an error in a change of 4.1% among films, against a bar of 3.5% and 19% for predicting no change", "least_change_taken_as_resolved": "7%"}, "dielectric constant κ": {"bar": "missed, with an error in a change of 37% (45% among films), against a bar of 15% and 90% for predicting no change", "least_change_taken_as_resolved": "45%"}, "Tauc gap": {"bar": "missed, with an error in a change of 23%, against a bar of 9% and 39% for predicting no change", "least_change_taken_as_resolved": "26%"}, "mean bond length": {"bar": "missed, with an error in a change of 2.7% among films, against a bar of 2% and 22% for predicting no change", "least_change_taken_as_resolved": "4%"}, "mean coordination number": {"bar": "missed, with an error in a change of 13% (15% among films), against a bar of 10% and 69% for predicting no change", "least_change_taken_as_resolved": "17%"}}}, "atoms_in_the_cell": {"Ca": 18, "N": 16, "O": 42, "Si": 24}, "density_g_per_cm3": 2.729, "youngs_modulus_gpa": 83.913, "mean_coordination": 4.738, "mean_bond_length_angstrom": 2.043, "formation_energy_ev_per_atom": -2.617, "bulk_modulus_gpa": 73.703, "shear_modulus_gpa": 32.022, "failures": [], "structure_from_the_learned_potential": {"cubic_cell_side_angstrom": 11.18, "positions_angstrom": {"Ca": [[2.443, 10.618, 8.846], [3.756, 9.727, 2.553], [4.673, 6.615, 1.389], [1.049, 8.786, 5.721], [6.708, 9.026, 0.362], [4.374, 5.405, 5.896], [8.708, 9.83, 3.317], [6.088, 5.959, 8.955], [10.129, 0.126, 7.004], [10.277, 9.423, 11.027], [9.24, 6.599, 1.212], [9.093, 3.369, 8.433], [0.933, 2.879, 4.922], [5.553, 4.318, 2.81], [5.651, 0.601, 7.469], [7.749, 1.654, 5.186], [0.496, 6.515, 9.676], [9.483, 2.149, 2.195]], "N": [[9.319, 4.099, 0.821], [5.172, 0.56, 0.802], [2.633, 8.07, 9.216], [4.779, 1.876, 2.772], [2.997, 8.154, 0.835], [5.718, 9.555, 6.875], [1.899, 10.346, 4.021], [8.19, 8.115, 7.11], [0.478, 6.58, 5.215], [0.137, 2.215, 0.076], [2.257, 0.453, 1.649], [3.068, 10.43, 6.506], [10.779, 4.287, 6.472], [7.063, 8.09, 4.872], [8.832, 5.926, 5.247], [6.697, 10.799, 9.993]], "O": [[6.886, 2.85, 1.228], [6.951, 5.448, 1.175], [4.893, 3.589, 4.769], [4.161, 9.908, 10.443], [3.509, 4.725, 1.713], [8.156, 3.5, 6.394], [7.932, 1.174, 8.093], [10.691, 4.506, 9.7], [10.424, 6.416, 3.104], [9.209, 0.712, 10.527], [10.807, 9.116, 7.377], [4.312, 0.905, 9.229], [9.004, 10.063, 8.823], [6.47, 5.981, 6.729], [3.036, 2.351, 0.369], [1.691, 7.47, 2.89], [0.561, 10.983, 10.123], [10.006, 8.559, 4.585], [0.694, 9.536, 1.706], [2.221, 4.543, 5.889], [1.456, 2.81, 2.286], [7.48, 0.799, 2.693], [5.179, 6.378, 3.746], [10.789, 0.416, 2.795], [10.663, 1.679, 8.562], [8.663, 8.767, 1.278], [9.76, 7.68, 9.428], [0.946, 4.72, 0.678], [5.744, 8.537, 2.388], [5.149, 7.494, 10.531], [3.02, 1.591, 4.861], [0.829, 0.764, 5.932], [4.016, 5.816, 8.189], [8.108, 10.595, 5.682], [1.442, 6.316, 7.637], [9.544, 3.205, 4.256], [5.612, 1.15, 5.306], [7.357, 4.232, 9.987], [4.474, 8.858, 4.558], [3.402, 7.767, 6.559], [0.237, 7.415, 0.529], [1.456, 4.904, 3.323]], "Si": [[5.138, 0.062, 10.31], [7.229, 9.291, 6.182], [5.686, 7.907, 3.9], [10.024, 6.977, 4.662], [9.342, 4.227, 5.568], [10.787, 1.092, 10.024], [9.467, 8.602, 8.139], [1.023, 10.826, 2.686], [2.233, 0.175, 5.354], [3.707, 8.319, 10.48], [8.104, 0.173, 9.353], [1.547, 1.859, 0.934], [2.959, 6.993, 7.983], [6.259, 1.446, 1.864], [1.985, 4.331, 1.892], [7.61, 6.848, 6.037], [4.559, 2.049, 4.519], [0.826, 6.326, 3.585], [4.231, 9.23, 6.192], [0.918, 5.328, 6.386], [1.423, 8.094, 1.371], [7.653, 4.176, 0.389], [10.79, 3.924, 11.172], [3.779, 1.34, 1.454]]}}, "structure_relaxed_by_dft": {"cubic_cell_side_angstrom": 11.172, "positions_angstrom": {"Ca": [[2.436, 10.612, 8.837], [3.733, 9.704, 2.523], [4.688, 6.578, 1.377], [1.046, 8.789, 5.716], [6.714, 8.966, 0.338], [4.362, 5.411, 5.876], [8.755, 9.868, 3.282], [6.05, 5.892, 8.954], [10.123, 0.133, 7.002], [10.276, 9.413, 11.022], [9.229, 6.6, 1.215], [9.107, 3.381, 8.412], [0.927, 2.882, 4.922], [5.566, 4.316, 2.824], [5.664, 0.609, 7.483], [7.728, 1.66, 5.167], [0.486, 6.507, 9.662], [9.491, 2.163, 2.207]], "N": [[9.316, 4.099, 0.835], [5.179, 0.58, 0.793], [2.634, 8.091, 9.191], [4.782, 1.874, 2.783], [2.993, 8.1, 0.822], [5.716, 9.561, 6.863], [1.894, 10.337, 4.016], [8.19, 8.119, 7.093], [0.463, 6.579, 5.219], [0.14, 2.216, 0.079], [2.26, 0.452, 1.646], [3.053, 10.423, 6.499], [10.761, 4.294, 6.488], [7.054, 8.082, 4.861], [8.821, 5.923, 5.244], [6.7, 10.765, 9.986]], "O": [[6.883, 2.862, 1.242], [6.944, 5.457, 1.162], [4.898, 3.588, 4.775], [4.176, 9.88, 10.489], [3.512, 4.71, 1.756], [8.153, 3.488, 6.377], [7.931, 1.179, 8.101], [10.687, 4.506, 9.697], [10.412, 6.416, 3.098], [9.207, 0.704, 10.535], [10.81, 9.103, 7.379], [4.299, 0.862, 9.221], [9.013, 10.064, 8.814], [6.457, 5.979, 6.733], [3.038, 2.368, 0.379], [1.688, 7.461, 2.889], [0.569, 10.972, 10.13], [10.004, 8.569, 4.569], [0.713, 9.521, 1.689], [2.216, 4.551, 5.887], [1.442, 2.803, 2.302], [7.487, 0.819, 2.711], [5.167, 6.377, 3.747], [10.771, 0.395, 2.767], [10.653, 1.678, 8.563], [8.662, 8.774, 1.276], [9.737, 7.671, 9.429], [0.946, 4.718, 0.696], [5.725, 8.525, 2.364], [5.142, 7.46, 10.502], [3.004, 1.601, 4.852], [0.817, 0.767, 5.922], [3.996, 5.822, 8.165], [8.108, 10.6, 5.674], [1.428, 6.334, 7.628], [9.56, 3.21, 4.249], [5.597, 1.142, 5.314], [7.364, 4.21, 9.978], [4.472, 8.882, 4.537], [3.394, 7.768, 6.528], [0.222, 7.402, 0.522], [1.445, 4.898, 3.343]], "Si": [[5.142, 0.042, 10.31], [7.225, 9.292, 6.166], [5.678, 7.911, 3.89], [10.005, 6.984, 4.659], [9.34, 4.23, 5.563], [10.785, 1.092, 10.029], [9.458, 8.596, 8.133], [1.028, 10.812, 2.676], [2.226, 0.178, 5.347], [3.703, 8.298, 10.465], [8.104, 0.169, 9.357], [1.547, 1.859, 0.938], [2.946, 7.007, 7.96], [6.258, 1.449, 1.867], [1.98, 4.325, 1.914], [7.599, 6.845, 6.036], [4.549, 2.046, 4.52], [0.821, 6.324, 3.595], [4.228, 9.237, 6.178], [0.907, 5.331, 6.388], [1.422, 8.066, 1.362], [7.657, 4.172, 0.393], [10.784, 3.926, 0.002], [3.784, 1.342, 1.454]]}}, "run_times": ["melt and quench on the learned potential PET-MAD-S 1.6 (with VASP's single points, to correct its pressure), 6 runs (97 to 100 atoms): 6,765 to 9,117 s each on 4 vCPUs (AMD EPYC).", "r²SCAN+rVV10 relaxation in VASP, 6 runs (97 to 100 atoms): 236 to 476 s each on 16 vCPUs (AMD EPYC, Intel Xeon).", "r²SCAN response to a field in VASP, 4 runs (97 to 100 atoms): 890 to 1,940 s each on 16 vCPUs (AMD EPYC, Intel Xeon).", "r²SCAN+rVV10 force constants in VASP, 4 runs (97 to 100 atoms): 522 to 1,241 s each on 16 vCPUs (AMD EPYC, Intel Xeon).", "r²SCAN+rVV10 elastic constants in VASP, 6 runs (97 to 100 atoms): 884 to 1,566 s each on 16 vCPUs (AMD EPYC, Intel Xeon).", "HSE06 levels in VASP, 4 runs (97 to 100 atoms): 145 to 295 s each on 16 vCPUs (AMD EPYC, Intel Xeon).", "r²SCAN optical spectrum in VASP, 4 runs (97 to 100 atoms): 445 to 1,575 s each on 16 vCPUs (AMD EPYC, Intel Xeon)."]}